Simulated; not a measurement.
{"formula": "Hf4Ni2S", "space_group": "C2/m", "property": "relaxed structure and formation energy", "method": {"name": "r²SCAN", "program": "dft", "known_error": "On alloys and other crystals with few anions or none in our tests, it missed measured formation enthalpies by 0.05 eV per atom and volumes by 1.5% on average. Its competing phases and elements may have used any of our builds. Put on one zero, their energies agreed within 0.13 meV per atom in nine of ten, but about one magnetic run in fifty ended in another state."}, "notes": ["A learned potential took the relaxation's first steps, and DFT finished it. No distortion of lower symmetry was looked for, except any that an order of spins or orbitals brings, so the crystal may be unstable against one.", "The values with spin–orbit coupling rest on a further run, with no atom moved. All the others leave it out.", "The hull is built from a list of measured and predicted phases of these elements, in the same method. Most of those were relaxed by a learned potential and then loosely by DFT, which in a few left the potential's cell as it was.", "In our tests the cohesive energies of 22 transition metals missed by 0.4 eV per atom on average, and a compound carries its elements' errors in proportion.", "The states at the Fermi level are averaged over about 0.1 eV.", "A label such as Hf1 counts that element's sites, in the structure's order.", "Our list of phases has no other structure of this formula, so none was compared."], "values": {"formation_energy_eV_per_atom": -0.721, "energy_above_hull_meV_per_atom": 66, "cohesive_energy_eV_per_atom": 6.11, "band_gap_eV": 0.0, "states_at_fermi_level_per_eV_per_atom": 0.57, "unenhanced_sommerfeld_coefficient_mJ_per_K2_per_mol_of_atoms": 1.34, "density_g_per_cm3": 11.63, "volume_Å3_per_atom": 17.61, "magnetic_order": "none", "formation_energy_with_spin_orbit_eV_per_atom": -0.724, "band_gap_with_spin_orbit_eV": 0.0, "states_at_fermi_level_with_spin_orbit_per_eV_per_atom": 0.56, "dimensions_of_bonding": 3, "is_polar": false, "nearest_neighbours_Å": {"Ni–Ni": 2.45, "Hf–S": 2.49}, "neighbours": {"Hf1": "1 S at 2.55 Å, 4 Ni (2 at 2.68 and 2 at 2.75 Å) and 10 Hf at 3.26 to 3.67 Å [1 more Ni at 3.59 Å]", "Hf2": "2 S at 2.49 Å, 3 Ni (2 at 2.55 and 1 at 2.91 Å) and 10 Hf at 3.12 to 3.67 Å", "Ni": "1 Ni at 2.45 Å and 7 Hf at 2.55 to 2.91 Å", "S": "6 Hf (4 at 2.49 and 2 at 2.55 Å) [SHf₆ octahedron, angles 87 to 93°]"}, "lowest_mixture_of_other_formulas": [{"formula": "HfNi", "space_group": "Cmcm", "share_of_atoms": 0.571, "formation_energy_eV_per_atom": -0.5, "structure_is_from": "the Materials Project"}, {"formula": "Hf2S", "space_group": "P6_3/mmc", "share_of_atoms": 0.429, "formation_energy_eV_per_atom": -1.17, "structure_is_from": "the Materials Project"}], "energy_above_that_mixture_meV_per_atom": 66}, "structure": {"cell": {"a": 11.384, "b": 3.421, "c": 7.753, "beta": 125.25}, "sites": [["Hf", "4i", 0.0934, 0, 0.3885], ["Hf", "4i", 0.3123, 0, 0.9019], ["Ni", "4i", 0.3834, 0, 0.3275], ["S", "2a", 0, 0, 0]], "relaxed_in": "r²SCAN", "before_relaxation": {"source": "a calculated one from the Alexandria database", "space_group": "C2/m", "cell": {"a": 11.395, "b": 3.444, "c": 7.773, "beta": 125.08}, "sites": [["Hf", "4i", 0.093, 0, 0.3878], ["Hf", "4i", 0.3134, 0, 0.9034], ["Ni", "4i", 0.383, 0, 0.3277], ["S", "2a", 0, 0, 0]]}}, "notes_on_the_results": {"notes": ["The formation energy is relative to hcp Hf, ferromagnetic fcc Ni and orthorhombic S₈.", "No lower state came from starting with parallel or opposed spins."]}, "run_times": {"relaxation_and_ground_state": ["The learned potential PET-OMat, first guess at the structure, which DFT may not use (7 atoms): 7 s on 4 vCPUs (AMD EPYC).", "r²SCAN single point, 7 runs (7 atoms): from 8 s (81 k-points, spin-polarised) to 19 s (240 k-points, spin-polarised, light settings) on 4 vCPUs, summing to 87 s.", "r²SCAN single point, 5 runs: from 7 s (7 atoms, 756 k-points) to 66 s (14 atoms, 144 k-points, spin-polarised, light settings) on 16 vCPUs, summing to 2.3 min.", "r²SCAN relaxation (7 atoms, 375 k-points, 6 steps): 19 s on 16 vCPUs (Intel Xeon).", "r²SCAN single point with band energies (7 atoms, 375 k-points, bands at 482 k-points): 16 s on 16 vCPUs (Intel Xeon).", "r²SCAN single point with density of states (7 atoms, 144 k-points, 1,152-point k-mesh for the density of states): 10 s on 16 vCPUs (Intel Xeon).", "r²SCAN+SOC single point with density of states (7 atoms, 144 k-points, 1,152-point k-mesh for the density of states): 23 s on 16 vCPUs (AMD EPYC).", "Together these used 61 vCPU-minutes."]}}